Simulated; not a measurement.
{"material": "AlN with Lu on 33.3% of the cation sites, stress-free", "series": ["AlN with 16 X on cation sites, in a cell of 48 formula units, stress-free: the element X changes", "AlN with n Lu on cation sites, in a cell of 48 formula units, stress-free: the number n changes"], "method": "Plane-wave PAW DFT in our DFT code, with static nuclei, in a neutral periodic cell of 48 formula units, Al32Lu16N48. Structures were searched with the learned potential PET-MAD, which also proposed the steps, and relaxed on r²SCAN+rVV10's forces at the k-point (¼, ¼, ¼). Values in r²SCAN, PBEsol and LDA are each relaxed again in that functional, on its own lattice, and HSE06's are single points on the r²SCAN+rVV10 structures. Energies, gaps and charges are taken on four k-points that include Γ, after a search for lower electronic states, which also tries spin in the main method, and in the others if the gap is narrow. A gap is between the last filled and the first empty level there, a defect's included. The smooth cutoff is centred at 570 eV, or 510 eV in HSE06. The cell's size and c/a are free, and it keeps its hexagonal or cubic shape. The cations are in one fixed quasi-random arrangement. Coordinations are Hoppe's effective ones, with their weighted bond lengths. The layered structure is the wurtzite's own cell, relaxed with each column's mean buckling held at zero, so it needn't be a minimum. Rock salt and zinc blende have a quasi-random arrangement of their own. Two cells' levels are lined up by the mean electrostatic potential at their N atoms. There is no vibrational, surface or interface energy.", "known_errors": ["The checks against measurements give mean differences, for r²SCAN+rVV10 unless another method is named. Our marks were set beforehand. A value's is in brackets, and changes between compositions or stresses have to be within 50% of their size, with 80% going the right way.", "The lattice constant a, against AlScN and GaScN films: 0.8% off on 13 values (mark 1%); the changes are 31% off; 9 of 9 go the right way. This met our marks.", "The ratio c/a, against AlScN, AlBN, GaScN and ZnMgO films: 0.9% off on 20 values (mark 1.5%); the changes are 33% off; 12 of 12 go the right way. This met our marks.", "The HSE06 gap, against AlScN, AlBN, AlYN and ZnMgO films: 12% off on 13 values (mark 10%); the changes are 39% off; 7 of 8 go the right way. This missed our marks.", "The dopant's share past which rock salt is lower than wurtzite, against where it first appears in films: 33% off on 4 values (mark 25%). This missed our marks. It's 49% against 35 to 40% in AlScN, 37% against 58% in ZnMgO, and 19% against 30% in AlCrN.", "Other dopants weren't checked, nor the effects of vacancies or strain.", "VASP's r²SCAN+rVV10 differs by 1% on 7 energies (of 339 meV per formula unit on average).", "In undoped crystals, on 33 energies (of 350 meV per formula unit on average), the differences from the RPA are 3% for r²SCAN+rVV10, 5% for r²SCAN, 9% for PBEsol, 6% for LDA and 4% for HSE06.", "A doped cell's stress-free phases are searched twice, the second time harder. So a lower form may remain.", "Another quasi-random arrangement of the dopants changed 36 energies between phases by 5% on average, and 27 meV per formula unit at most."], "energy_over_the_wurtzite_phase_meV_per_formula_unit": {"layered hexagonal (held flat)": {"r²SCAN+rVV10": 167.6, "r²SCAN": 177.6, "PBEsol": 130.6, "LDA": 126.9, "HSE06": 171.9, "methods_agree_on_the_sign": "yes"}, "rock salt": {"r²SCAN+rVV10": 252.5, "r²SCAN": 297.7, "PBEsol": 177.8, "LDA": 166.0, "HSE06": 272.2, "methods_agree_on_the_sign": "yes"}, "zinc blende": {"r²SCAN+rVV10": 97.5, "r²SCAN": 96.4, "PBEsol": 91.9, "LDA": 94.5, "HSE06": 102.5, "methods_agree_on_the_sign": "yes"}}, "lowest_of_these": {"r²SCAN+rVV10": "wurtzite", "r²SCAN": "wurtzite", "PBEsol": "wurtzite", "LDA": "wurtzite", "HSE06": "wurtzite"}, "changes": {"from": "AlN, stress-free", "the layered hexagonal (held flat) phase's energy over the wurtzite phase's, in meV per formula unit": {"r²SCAN+rVV10": -49.8, "r²SCAN": -49.8, "PBEsol": -54.1, "LDA": -54.3, "HSE06": -44.0, "methods_agree_on_the_sign": "yes"}, "the rock salt phase's energy over the wurtzite phase's, in meV per formula unit": {"r²SCAN+rVV10": -48.4, "r²SCAN": -44.5, "PBEsol": -30.9, "LDA": -28.0, "HSE06": -18.2, "methods_agree_on_the_sign": "yes"}, "the zinc blende phase's energy over the wurtzite phase's, in meV per formula unit": {"r²SCAN+rVV10": 49.6, "r²SCAN": 48.1, "PBEsol": 47.4, "LDA": 49.4, "HSE06": 50.2, "methods_agree_on_the_sign": "yes"}, "the wurtzite phase's gap, in eV": {"r²SCAN+rVV10": -1.35, "r²SCAN": -1.34, "PBEsol": -1.11, "LDA": -1.32, "HSE06": -1.34, "methods_agree_on_the_sign": "yes"}, "the wurtzite phase's last filled and first empty levels, in eV": {"HSE06": [0.15, -1.19]}}, "phases": {"wurtzite": {"search": "PET-MAD relaxed 51 starts, of which 51 kept this phase, and r²SCAN+rVV10 refined 2.", "r²SCAN+rVV10": {"a_A": 3.311, "c_A": 5.11, "c_over_a": 1.543, "mean_u": 0.3923, "least_and_most_buckling_of_a_column_A": [0.3, 0.69], "volume_per_cation_site_A3": 24.26, "by_element": {"Al": {"coordination": 3.9, "bond_A": 1.917, "bader_charge_e": 2.49}, "Lu": {"coordination": 4.0, "bond_A": 2.165, "bader_charge_e": 1.92}, "N": {"coordination": 3.6, "bond_A": 1.962, "bader_charge_e": -2.3}}}, "r²SCAN": {"a_A": 3.316, "c_A": 5.126}, "PBEsol": {"a_A": 3.317, "c_A": 5.102}, "LDA": {"a_A": 3.29, "c_A": 5.053}, "gap_eV": {"r²SCAN+rVV10": 3.54, "r²SCAN": 3.56, "PBEsol": 3.0, "LDA": 3.1, "HSE06": 4.29}}, "layered hexagonal (held flat)": {"r²SCAN+rVV10": {"a_A": 3.481, "c_A": 4.444, "c_over_a": 1.277, "mean_u": 0.5, "least_and_most_buckling_of_a_column_A": [0.0, 0.0], "volume_per_cation_site_A3": 23.32, "by_element": {"Al": {"coordination": 4.2, "bond_A": 1.976, "bader_charge_e": 2.5}, "Lu": {"coordination": 4.8, "bond_A": 2.191, "bader_charge_e": 1.92}, "N": {"coordination": 4.2, "bond_A": 2.029, "bader_charge_e": -2.31}}}, "r²SCAN": {"a_A": 3.486, "c_A": 4.457}, "PBEsol": {"a_A": 3.489, "c_A": 4.428}, "LDA": {"a_A": 3.461, "c_A": 4.384}, "gap_eV": {"r²SCAN+rVV10": 1.89, "r²SCAN": 1.93, "PBEsol": 1.46, "LDA": 1.36, "HSE06": 2.69}, "last_filled_and_first_empty_levels'_shifts_from_the_wurtzite_phase_eV": {"HSE06": [1.27, -0.33]}}, "rock salt": {"search": "PET-MAD relaxed 51 starts, of which 51 kept this phase, and r²SCAN+rVV10 refined 2.", "r²SCAN+rVV10": {"a_A": 4.333, "volume_per_cation_site_A3": 20.33, "by_element": {"Al": {"coordination": 5.4, "bond_A": 2.067, "bader_charge_e": 2.51}, "Lu": {"coordination": 5.7, "bond_A": 2.252, "bader_charge_e": 1.95}, "N": {"coordination": 5.3, "bond_A": 2.115, "bader_charge_e": -2.32}}}, "r²SCAN": {"a_A": 4.344}, "PBEsol": {"a_A": 4.33}, "LDA": {"a_A": 4.292}, "gap_eV": {"r²SCAN+rVV10": 1.84, "r²SCAN": 1.92, "PBEsol": 1.3, "LDA": 1.2, "HSE06": 2.65}, "last_filled_and_first_empty_levels'_shifts_from_the_wurtzite_phase_eV": {"HSE06": [1.08, -0.56]}}, "zinc blende": {"search": "PET-MAD relaxed 51 starts, of which 51 kept this phase, and r²SCAN+rVV10 refined 2.", "r²SCAN+rVV10": {"a_A": 4.605, "volume_per_cation_site_A3": 24.41, "by_element": {"Al": {"coordination": 4.0, "bond_A": 1.919, "bader_charge_e": 2.48}, "Lu": {"coordination": 4.0, "bond_A": 2.162, "bader_charge_e": 1.9}, "N": {"coordination": 3.6, "bond_A": 1.965, "bader_charge_e": -2.29}}}, "r²SCAN": {"a_A": 4.613}, "PBEsol": {"a_A": 4.608}, "LDA": {"a_A": 4.569}, "gap_eV": {"r²SCAN+rVV10": 3.17, "r²SCAN": 3.2, "PBEsol": 2.68, "LDA": 2.69, "HSE06": 3.93}, "last_filled_and_first_empty_levels'_shifts_from_the_wurtzite_phase_eV": {"HSE06": [-0.07, -0.43]}}}, "r²SCAN+rVV10_structure_of_the_wurtzite_phase": {"cell_A": [[9.934, 0.0, 0.0], [0.0, 11.471, 0.0], [0.0, 0.0, 10.22]], "fractional_positions": {"Al": "0.9986 0.0139 0.9986; 0.1661 0.2422 0.0001; 0.9966 0.1581 0.2497; 0.9920 0.0103 0.5041; 0.1477 0.2551 0.5024; 0.9929 0.1709 0.7515; 0.1606 0.4119 0.7525; 0.9903 0.6736 0.2629; 0.1532 0.9278 0.2598; 0.9876 0.4950 0.5135; 0.9919 0.6701 0.7435; 0.1567 0.9222 0.7510; 0.3317 0.1691 0.2649; 0.5093 0.4060 0.2613; 0.5146 0.2480 0.4951; 0.3397 0.4937 0.0092; 0.5039 0.7456 0.9965; 0.5156 0.9204 0.2617; 0.5179 0.7506 0.5077; 0.5087 0.9097 0.7434; 0.8318 0.2452 0.9948; 0.6735 0.1587 0.2623; 0.6779 0.9969 0.5041; 0.8329 0.2481 0.5069; 0.6762 0.1626 0.7429; 0.8298 0.4119 0.7482; 0.6570 0.4971 0.9964; 0.8398 0.9220 0.2615; 0.6797 0.5017 0.5086; 0.8289 0.7511 0.5090; 0.6744 0.6681 0.7485; 0.8411 0.9236 0.7435", "Lu": "0.1568 0.4087 0.2372; 0.9934 0.4948 0.9780; 0.1537 0.7579 0.0052; 0.1556 0.7561 0.4914; 0.3358 0.9957 0.0082; 0.5046 0.2540 0.0083; 0.3398 0.9994 0.4827; 0.3280 0.1639 0.7331; 0.5075 0.4158 0.7385; 0.3408 0.6735 0.2382; 0.3315 0.4925 0.4855; 0.3338 0.6709 0.7522; 0.6709 0.9996 0.9957; 0.8304 0.4098 0.2498; 0.8278 0.7581 0.9906; 0.6709 0.6678 0.2491", "N": "0.9965 0.0022 0.1899; 0.1647 0.2235 0.1884; 0.9912 0.1689 0.4396; 0.1357 0.4117 0.4467; 0.9997 0.0104 0.6898; 0.1403 0.2581 0.6880; 0.9992 0.1749 0.9403; 0.1848 0.4042 0.9508; 0.9916 0.5243 0.1868; 0.1486 0.7641 0.2250; 0.9747 0.6537 0.4508; 0.1426 0.9365 0.4399; 0.9963 0.4988 0.7082; 0.1465 0.7611 0.7063; 0.9936 0.6683 0.9231; 0.1498 0.9345 0.9365; 0.3388 0.0008 0.2328; 0.5047 0.2407 0.2234; 0.3282 0.1928 0.4546; 0.5285 0.4099 0.4503; 0.3339 0.9759 0.6984; 0.5209 0.2360 0.6803; 0.3249 0.1707 0.9437; 0.4959 0.4293 0.9460; 0.3506 0.4830 0.2055; 0.5105 0.7759 0.1783; 0.3541 0.6797 0.4544; 0.5307 0.9062 0.4447; 0.3132 0.4911 0.6940; 0.5232 0.7523 0.6902; 0.3396 0.6582 0.9756; 0.5030 0.8960 0.9260; 0.6740 0.0010 0.2113; 0.8332 0.2287 0.1839; 0.6756 0.1608 0.4483; 0.8318 0.4111 0.4633; 0.6728 0.9986 0.6936; 0.8336 0.2488 0.6926; 0.6789 0.1723 0.9266; 0.8070 0.4038 0.9381; 0.6502 0.4883 0.1824; 0.8481 0.7667 0.2029; 0.6729 0.6638 0.4592; 0.8390 0.9169 0.4515; 0.6892 0.5114 0.6914; 0.8331 0.7569 0.6984; 0.6522 0.6550 0.9383; 0.8539 0.9335 0.9263"}}, "run_times": ["one phase's search with PET-MAD, and its r²SCAN+rVV10 relaxations in our DFT code, 3 runs (96 atoms): 156 to 219 s each on 4 vCPUs (AMD EPYC).", "one phase's search with PET-MAD, and its r²SCAN+rVV10 relaxations in our DFT code, 3 runs (96 atoms): 202 to 232 s each on 8 vCPUs (AMD EPYC, Intel Xeon).", "one route's r²SCAN+rVV10 relaxations and elastic bands in our DFT code, with starts and steps from PET-MAD (96 atoms): 1,078 s on 4 vCPUs (AMD EPYC).", "r²SCAN+rVV10 single points in our DFT code, with a search for lower electronic states and Bader charges (96 atoms): 245 s on 16 vCPUs (AMD EPYC).", "the phases, bands and saddle relaxed again in r²SCAN, in our DFT code, with steps from PET-MAD (96 atoms): 498 s on 8 vCPUs (AMD EPYC).", "r²SCAN single points in our DFT code, with a search for lower electronic states (96 atoms): 64 s on 16 vCPUs (AMD EPYC).", "the phases, bands and saddle relaxed again in PBEsol, in our DFT code, with steps from PET-MAD (96 atoms): 447 s on 8 vCPUs (AMD EPYC).", "PBEsol single points in our DFT code, with a search for lower electronic states (96 atoms): 43 s on 16 vCPUs (AMD EPYC).", "the phases, bands and saddle relaxed again in LDA, in our DFT code, with steps from PET-MAD (96 atoms): 317 s on 8 vCPUs (AMD EPYC).", "LDA single points in our DFT code, with a search for lower electronic states (96 atoms): 75 s on 16 vCPUs (Intel Xeon).", "HSE06 single points in our DFT code, with a search for lower electronic states (96 atoms): 43 s on one H200."]}